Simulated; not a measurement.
{"formula": "Ca3Fe3SbSi2O14", "space_group": "P321", "property": "surface energy and band edges", "of": {"face": "(1 1 -2 1)", "terminations": ["O, with O at 0.27 Å and SiO2 at 0.72 Å beneath it as cut", "O, with O at 0.10 Å and FeSb at 0.53 Å beneath it as cut"]}, "method": {"name": "r²SCAN+U (U = 2.5 eV on Fe) on a slab", "program": "dft"}, "notes": ["The cut breaks 8.7 Ca–O (2.37 to 2.91 Å), 3.3 Fe–O (1.88 to 1.90 Å), 1.1 Sb–O (1.98 Å) and 1.1 Si–O (1.65 Å) bonds per nm², besides 2.2 Fe–O (2.72 Å) contacts, for the two new faces together.", "The slab's two sides differ, so its energy and stress are their means, and any pair of numbers is in the order of the terminations.", "With a U, the d or f electrons at a face may have several states, and no other was sought.", "The slab is bare and stoichiometric. A learned potential (PET-OMat) chose its cut and starting positions, from which r²SCAN+U relaxed it, with its middle held.", "The values leave out spin–orbit coupling.", "The remaining notes are on the crystal's structure and ground state.", "In our tests on oxides, the gap in r²SCAN with a U missed measured ones by 0.5 eV on average, and was about as often too wide as too narrow.", "r²SCAN+U can choose the wrong magnetic order, or give one to a crystal that really has none."], "caution": "The crystal's structure or ground state is in some doubt; see the notes after the results.", "values": {"mean_surface_energy_J_per_m2": null, "ionisation_energy_eV": null, "electron_affinity_eV": null}, "structure": {"cell": {"a": 8.125, "c": 5.078}, "sites": [["Ca", "3e", 0.4268, 0, 0], ["Fe", "3f", 0.7499, 0, 0.5], ["Sb", "1a", 0, 0, 0], ["Si", "2d", "1/3", "2/3", 0.4467], ["O", "2d", "1/3", "2/3", 0.762], ["O", "6g", 0.0784, 0.2227, 0.7673], ["O", "6g", 0.1548, 0.6766, 0.3099]], "relaxed_in": "r²SCAN+U (U = 2.5 eV on Fe)", "starting_structure": "a calculated one from the Materials Cloud three-dimensional crystals database, as copied in the data set Massive Atomic Diversity", "slab": {"atoms": 138, "thickness_A": 19.0, "surface_cell": {"a": 9.58, "b": 9.58, "gamma": 94.5}}}, "ground_state": {"method": "r²SCAN+U", "program": "dft", "energy_above_hull_meV_per_atom": 42, "magnetic_order": "ferrimagnetic", "kind_of_order_is_decided_in_this_method": false}, "notes_on_the_results": {"notes": ["The slab, or the cell that it's set against, may not have kept the crystal's state of spins and orbitals, since the slab has under a quarter of that cell's gap. More than 3.5 Å below the face, neighbouring atoms move 0.5 Å against each other as the slab relaxes, so it may no longer be a piece of this crystal. So its figures are unreliable, and none is given as a value.", "The remaining notes are on the crystal's structure and ground state.", "The magnetic order is undecided, since most of the net moment is that of Fe spins, alone or in chains or layers, on which the other spins' couplings largely cancel, and no order was obtained that differs only in that these alternate.", "A non-collinear magnetic order, of which none was calculated, is likely to be lower."], "on_the_method": {"known_error": "None applies, since it gives no value."}}, "run_times": {"this_property": ["The learned potential PET-OMat, first guess at the structure, which DFT may not use (23 atoms): 22 s on 4 vCPUs (Intel Xeon).", "The learned potential PET-OMat, screening and relaxations of candidate slabs, 5 runs: from 2.1 min (at most 96 atoms, 1 face) to 7.8 min (at most 200 atoms, 3 faces) on 16 vCPUs, summing to 22 min.", "r²SCAN+U relaxation in a fixed cell, 7 runs (spin-polarised, cell with vacuum): from 79 s (69 atoms, 8 k-points, 9 steps) to 38 min (138 atoms, 16 k-points, 7 steps) on 16 vCPUs, summing to 2.0 h.", "r²SCAN+U relaxation in a fixed cell (69 atoms, 4 k-points, spin-polarised, cell with vacuum, 7 steps): 9 s on one H100 GPU.", "r²SCAN+U single point, 4 runs (spin-polarised): from 86 s (23 atoms, 108 k-points) to 3.5 min (46 atoms, 12 k-points, cell with vacuum) on 4 vCPUs, summing to 9.0 min.", "r²SCAN+U single point, 20 runs (spin-polarised): from 21 s (23 atoms, 54 k-points) to 50 min (115 atoms, 42 k-points, cell with vacuum) on 16 vCPUs, summing to 3.9 h.", "r²SCAN+U single point, 2 runs (138 atoms, 36 k-points, spin-polarised, cell with vacuum): 39 to 40 min each on 32 vCPUs (Intel Xeon).", "r²SCAN+U single point with band energies, 2 runs (spin-polarised, cell with vacuum): 2.0 min (69 atoms, 12 k-points, bands at 29 k-points) and 36 min (115 atoms, 42 k-points, bands at 17 k-points) on 16 vCPUs.", "r²SCAN+U single point with band energies (23 atoms, 36 k-points, bands at 1 k-point, spin-polarised): 25 s on 4 vCPUs (AMD EPYC).", "r²SCAN+U single point with band energies (138 atoms, 36 k-points, bands at 14 k-points, spin-polarised, cell with vacuum): 25 min on 32 vCPUs (Intel Xeon).", "HSE06 single point with band energies (23 atoms, 36 k-points, bands at 4 k-points, spin-polarised): 2.0 min on 16 vCPUs (AMD EPYC).", "HSE06 single point (46 atoms, 6 k-points, spin-polarised, cell with vacuum): 3.2 min on 16 vCPUs (Intel Xeon).", "Together these used 167 vCPU-hours and 9 s of an H100.", "These runs were for 6 cuts of its faces together."]}}